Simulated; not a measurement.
{"material": "amorphous Sn₆₁Ga₂₂Zn₁₇ oxide", "family": "amorphous oxide semiconductors", "design": {"base": "Sn", "second": "Ga", "second_percent": 22, "third": "Zn", "third_percent": 17, "fourth": null, "fourth_percent": 0}, "nominal_atomic_percent": {"Ga": 8.09, "O": 63.24, "Sn": 22.43, "Zn": 6.25}, "method": "One cell of this glass, which learned potentials quenched from the melt and DFT then relaxed. One cell's values scatter about the glass's. Springs kept the hot anions from pairing. So fast a quench leaves more disorder than a real glass has, and the composition may really crystallise or unmix. VASP then calculated the cells in r²SCAN+rVV10 at one k-point, without spin. A cell counts as relaxed if no force is over 0.15 eV/Å. A learned potential proposes how the ions follow a strain or a field, and directions in which it slides are pinned. That can leave one cell's modulus a fifth too high. The moduli are Voigt's averages, an upper bound. Neighbours are counted within 1.32 times the cation's usual distance to its three nearest anions, and their means are over the cations. The mean bond length averages each kind of bond's median. The formation energy is from the elements' crystals and molecules, whose runs had their own cutoff and k-meshes, with no correction. The electrons' responses are plain r²SCAN's. The spectrum is of independent electrons on a finer mesh, with the empty bands raised by HSE06's shift. Tauc's line is fitted where α is 30,000 to 200,000 per cm, and no gap is given where it ends well below the cells' lowest transitions. The index is at 633 nm, from ε∞ in a finite field, with that spectrum's dispersion.", "check_against_measurements": {"summary": "Against measurements on dense films and bulk glasses of oxides and oxynitrides, this method's mean error, and its root-mean-square error in a change, were: density 1% low and 5% (45 cases); Young's modulus 18% low and 21% (29 cases); index 1% high and 3% (34 cases); dielectric constant κ 3% low and 37% (76 cases); Tauc gap 13% low and 23% (31 cases, and 1 with no value). Over amorphous materials of all sorts, they were 1% high and 2% for 50 bond lengths, and 1% high and 13% for 53 coordination numbers. No formation energy or thermal conductivity was compared.", "properties": {"density": {"bar": "met", "least_change_taken_as_resolved": "12%"}, "Young's modulus": {"bar": "missed, with an error in a change of 21% (23% among films), against a bar of 11% and 64% for predicting no change", "least_change_taken_as_resolved": "26%"}, "refractive index": {"bar": "missed, with an error in a change of 4.1% among films, against a bar of 3.5% and 19% for predicting no change", "least_change_taken_as_resolved": "7%"}, "dielectric constant κ": {"bar": "missed, with an error in a change of 37% (45% among films), against a bar of 15% and 90% for predicting no change", "least_change_taken_as_resolved": "57%"}, "mean bond length": {"bar": "missed, with an error in a change of 2.7% among films, against a bar of 2% and 22% for predicting no change", "least_change_taken_as_resolved": "4%"}, "mean coordination number": {"bar": "missed, with an error in a change of 13% (15% among films), against a bar of 10% and 69% for predicting no change", "least_change_taken_as_resolved": "17%"}}}, "atoms_in_the_cell": {"Ga": 8, "O": 63, "Sn": 22, "Zn": 7}, "density_g_per_cm3": 6.257, "youngs_modulus_gpa": 114.879, "mean_coordination": 5.405, "mean_bond_length_angstrom": 2.041, "formation_energy_ev_per_atom": -1.758, "bulk_modulus_gpa": 115.557, "shear_modulus_gpa": 43.048, "failures": [], "structure_from_the_learned_potential": {"cubic_cell_side_angstrom": 10.727, "positions_angstrom": {"Ga": [[6.593, 3.758, 1.719], [10.355, 0.466, 9.174], [2.515, 9.106, 3.089], [1.862, 10.603, 6.315], [8.372, 6.746, 3.396], [9.681, 4.259, 3.899], [4.071, 0.083, 8.45], [8.439, 2.434, 0.015]], "O": [[5.916, 3.61, 3.382], [8.749, 0.183, 6.991], [9.782, 3.661, 0.239], [6.186, 9.959, 6.693], [0.979, 4.631, 8.113], [10.324, 5.146, 5.468], [4.935, 4.031, 8.52], [6.211, 6.605, 9.344], [7.651, 4.412, 6.99], [5.366, 0.795, 3.021], [0.831, 0.706, 7.819], [4.33, 8.93, 8.964], [9.951, 2.796, 7.699], [8.518, 7.543, 0.376], [1.469, 8.822, 7.106], [1.792, 9.286, 10.148], [9.961, 9.39, 9.42], [6.947, 7.402, 2.607], [4.928, 3.197, 1.01], [6.888, 10.583, 0.943], [0.922, 2.598, 5.789], [0.311, 6.484, 10.225], [3.201, 3.345, 4.093], [3.64, 10.03, 6.754], [2.899, 0.565, 4.734], [5.894, 1.818, 5.646], [8.822, 0.277, 4.333], [1.105, 8.43, 4.292], [1.419, 4.633, 1.046], [2.335, 1.91, 1.987], [0.05, 2.907, 3.17], [6.945, 3.072, 9.891], [5.082, 4.487, 5.934], [3.155, 1.735, 7.377], [3.451, 6.015, 0.255], [3.375, 9.908, 1.525], [9.738, 5.773, 2.481], [2.44, 7.045, 8.897], [8.694, 2.865, 4.923], [7.354, 5.143, 0.833], [2.584, 6.399, 6.172], [0.374, 0.177, 5.159], [8.752, 5.372, 9.128], [5.492, 1.27, 8.55], [9.204, 8.18, 4.416], [9.126, 10.075, 1.929], [10.526, 6.867, 7.303], [4.048, 8.957, 4.134], [2.184, 7.751, 1.796], [7.852, 2.293, 1.82], [5.081, 8.136, 1.004], [2.571, 3.272, 9.586], [1.134, 10.341, 2.529], [7.094, 9.454, 9.265], [3.579, 0.811, 10.15], [8.663, 0.841, 9.832], [7.94, 7.848, 6.847], [0.497, 1.284, 10.617], [7.982, 5.145, 4.217], [4.232, 6.026, 3.206], [5.073, 7.289, 6.729], [6.661, 9.734, 4.128], [1.686, 5.6, 3.957]], "Sn": [[1.947, 5.188, 9.85], [1.458, 2.686, 7.836], [3.351, 7.971, 7.266], [4.975, 10.699, 4.998], [9.702, 4.885, 7.422], [2.513, 5.849, 2.134], [7.461, 0.484, 2.781], [3.572, 5.157, 4.878], [4.607, 2.61, 9.895], [6.351, 8.119, 8.007], [8.388, 9.501, 0.067], [2.003, 0.313, 0.691], [6.826, 3.723, 5.153], [9.788, 1.581, 5.983], [0.727, 6.826, 5.432], [6.797, 4.775, 8.818], [0.559, 8.014, 8.853], [9.35, 5.666, 0.413], [3.353, 8.093, 0.007], [10.306, 9.706, 3.577], [1.697, 2.027, 3.976], [7.931, 9.443, 5.696]], "Zn": [[5.254, 7.785, 3.216], [4.741, 2.736, 6.929], [5.175, 10.136, 1.347], [4.353, 2.46, 2.752], [0.568, 2.908, 1.245], [6.575, 6.967, 0.651], [7.207, 0.45, 8.247]]}}, "structure_relaxed_by_dft": {"cubic_cell_side_angstrom": 10.714, "positions_angstrom": {"Ga": [[6.584, 3.754, 1.716], [10.323, 0.466, 9.13], [2.515, 9.094, 3.087], [1.865, 10.59, 6.3], [8.368, 6.738, 3.399], [9.665, 4.245, 3.881], [4.075, 0.08, 8.441], [8.429, 2.431, 0.02]], "O": [[5.905, 3.607, 3.382], [8.769, 0.173, 7.002], [9.774, 3.66, 0.231], [6.19, 9.952, 6.699], [0.986, 4.627, 8.091], [10.3, 5.131, 5.462], [4.913, 4.046, 8.522], [6.19, 6.596, 9.337], [7.632, 4.401, 6.987], [5.358, 0.787, 3.018], [0.839, 0.704, 7.79], [4.322, 8.913, 8.951], [9.929, 2.786, 7.706], [8.513, 7.531, 0.376], [1.468, 8.819, 7.101], [1.79, 9.269, 10.131], [9.945, 9.373, 9.402], [6.952, 7.422, 2.614], [4.908, 3.205, 1.012], [6.887, 10.573, 0.944], [0.924, 2.617, 5.788], [0.319, 6.473, 10.206], [3.182, 3.348, 4.085], [3.649, 10.016, 6.737], [2.898, 0.56, 4.713], [5.891, 1.808, 5.634], [8.81, 0.266, 4.336], [1.112, 8.435, 4.302], [1.413, 4.626, 1.033], [2.329, 1.905, 1.98], [0.042, 2.889, 3.157], [6.924, 3.068, 9.888], [5.07, 4.48, 5.93], [3.152, 1.736, 7.365], [3.464, 6.003, 0.254], [3.366, 9.893, 1.52], [9.737, 5.76, 2.481], [2.446, 7.025, 8.875], [8.674, 2.848, 4.915], [7.354, 5.145, 0.837], [2.572, 6.401, 6.156], [0.379, 0.203, 5.131], [8.739, 5.368, 9.119], [5.492, 1.28, 8.534], [9.22, 8.158, 4.433], [9.121, 10.051, 1.93], [10.508, 6.869, 7.289], [4.044, 8.94, 4.145], [2.17, 7.73, 1.791], [7.848, 2.285, 1.83], [5.078, 8.133, 1.011], [2.567, 3.262, 9.574], [1.123, 10.327, 2.508], [7.08, 9.443, 9.262], [3.575, 0.81, 10.14], [8.641, 0.837, 9.82], [7.937, 7.824, 6.843], [0.495, 1.287, 10.574], [7.962, 5.137, 4.21], [4.225, 6.026, 3.21], [5.074, 7.28, 6.709], [6.653, 9.712, 4.132], [1.667, 5.595, 3.945]], "Sn": [[1.958, 5.183, 9.831], [1.455, 2.681, 7.832], [3.349, 7.959, 7.253], [4.966, 10.685, 4.993], [9.689, 4.883, 7.415], [2.514, 5.827, 2.129], [7.451, 0.479, 2.784], [3.558, 5.151, 4.876], [4.6, 2.608, 9.885], [6.343, 8.107, 8.004], [8.381, 9.484, 0.069], [1.991, 0.31, 0.682], [6.814, 3.72, 5.148], [9.778, 1.587, 5.98], [0.706, 6.816, 5.413], [6.784, 4.772, 8.814], [0.562, 8.004, 8.84], [9.354, 5.663, 0.415], [3.356, 8.083, 0.012], [10.298, 9.697, 3.573], [1.688, 2.021, 3.971], [7.925, 9.428, 5.701]], "Zn": [[5.252, 7.782, 3.217], [4.743, 2.732, 6.927], [5.163, 10.145, 1.336], [4.341, 2.454, 2.749], [0.573, 2.895, 1.233], [6.561, 6.957, 0.662], [7.206, 0.456, 8.248]]}}, "run_times": ["melt and quench on the learned potential PET-MAD-S 1.6 (with VASP's single points, to correct its pressure), 6 runs (98 to 101 atoms): 2,668 to 8,772 s each on 16 vCPUs (AMD EPYC, Intel Xeon).", "r²SCAN+rVV10 relaxation in VASP, 6 runs (98 to 101 atoms): 786 to 1,134 s each on 16 vCPUs (AMD EPYC).", "r²SCAN response to a field in VASP, 4 runs (98 atoms): 1,281 to 3,236 s each on 16 vCPUs (AMD EPYC, Intel Xeon).", "r²SCAN+rVV10 force constants in VASP, 4 runs (98 atoms): 1,473 to 2,162 s each on 16 vCPUs (AMD EPYC).", "r²SCAN+rVV10 elastic constants in VASP, 6 runs (98 to 101 atoms): 1,868 to 4,742 s each on 16 vCPUs (AMD EPYC, Intel Xeon).", "HSE06 levels in VASP, 4 runs (98 atoms): 266 to 348 s each on 16 vCPUs (AMD EPYC).", "r²SCAN optical spectrum in VASP, 4 runs (98 atoms): 1,240 to 2,497 s each on 16 vCPUs (AMD EPYC, Intel Xeon)."]}